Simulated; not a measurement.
{"material": "amorphous Ga₀.₈In₀.₂O₁.₂₉N₀.₁₄ on 4H-SiC", "family": "amorphous insulators on GaN and silicon carbide", "design": {"channel": "4H-SiC", "host": "Ga", "guest": "In", "share": 0.2, "nitrogen": 0.1}, "what": "one periodic stack of amorphous Ga₀.₈In₀.₂O₁.₂₉N₀.₁₄ and 4H-SiC(0001), with two interfaces", "formula": "Ga40In10C120H24N8O75Si120", "method": "Quenched from the melt with the learned potential PET-MAD, and partly relaxed in r²SCAN with the channel's inner planes held. The barriers use this stack's line-up, HSE06 edges for the channel, and dielectric-dependent PBE0 edges for the vibrating glass. The channel is two mirrored halves, whose backs are capped with hydrogen and face each other across a gap.", "check_against_measurements": {"summary": "Barriers for holes were compared with 18 photoemission values from three groups, mostly of simple oxides on GaN. A change of insulator within one group's values was 0.63 eV off, against 1.03 eV for predicting no change, but among the metal oxides alone it was hardly better than predicting no change. Barriers for electrons failed the same check (1.6 eV off, no better than no change), and oxynitrides, the interface's own dipole and the other properties are unchecked.", "properties": {"barrier for holes": {"bar": "missed, with an error in a change of 0.63 eV, where 0.5 was allowed and predicting no change gives 1.03", "least_change_taken_as_resolved": "0.65 eV"}}, "failed": {"barrier for electrons": "an error in a change of 1.63 eV, against a bar of 0.50 and 1.60 for predicting no change"}}, "known_limit": "Against 12 measured cases on GaN and SiC, ten of this method's conduction edges were within about 0.8 eV, as often high as low. MgO's was about 3 eV too low, and that of an oxide of Al and Ti 1.5 eV too high. So a change in the barrier for electrons between insulators was no better than predicting none.", "caveats": ["By our own rule, a cell is partly crystallised if its cations' strongest Bragg peak is over half a perfect crystal's. Glassy ones have 0.15 to 0.4 of it, and some lie between.", "The hybrid's gaps of these glasses can miss those of real films by about 2 eV either way. Silica's is 9.9 eV against a measured 8.9 (Afanas'ev and Stesmans, 2000), and MgO's barriers on GaN are 2.3 eV for holes and 0.1 for electrons, against a measured 1.2 and 2.8 (Supardan and colleagues, 2019)."], "quench_ps": 14.1, "partly_crystallised": false, "strongest_bragg_peak_of_the_cations": 0.225, "barriers_ev": {"electrons": -1.305, "holes": 1.766}, "r2scan_gap_at_one_k_point_ev": 1.508, "largest_force_left_ev_angstrom": 0.07, "structure_from_learned_potential": {"lattice_angstrom": [[9.228, 5.328, 0.0], [-9.228, 5.328, 0.0], [0.0, 0.0, 46.478]], "sites_fractional": [["Si", 0.0032, 0.4989, 0.5889], ["Si", 0.1631, 0.8293, 0.5904], ["Si", 0.0002, 0.0004, 0.5911], ["Si", 0.1688, 0.3312, 0.5907], ["Si", 0.3391, 0.6693, 0.5873], ["Si", 0.3349, 0.1682, 0.5915], ["Si", 0.503, 0.5043, 0.589], ["Si", 0.6683, 0.8364, 0.5897], ["Si", 0.4995, 0.0037, 0.5899], ["Si", 0.6678, 0.3352, 0.5882], ["Si", 0.8339, 0.668, 0.5906], ["Si", 0.8356, 0.1694, 0.5905], ["C", 0.1687, 0.6664, 0.5758], ["C", 0.3309, 0.9995, 0.5774], ["C", 0.1682, 0.1659, 0.5768], ["C", 0.3341, 0.4989, 0.576], ["C", 0.5031, 0.838, 0.5756], ["C", 0.5005, 0.3351, 0.5763], ["C", 0.6693, 0.6699, 0.5761], ["C", 0.8348, 0.0024, 0.5767], ["C", 0.6685, 0.1683, 0.5761], ["C", 0.8368, 0.5024, 0.5763], ["C", 0.9996, 0.8338, 0.5771], ["C", 0.0028, 0.3328, 0.5765], ["Si", 0.1668, 0.6667, 0.5352], ["Si", 0.3325, 1.0, 0.5361], ["Si", 0.1669, 0.1663, 0.5361], ["Si", 0.333, 0.499, 0.5353], ["Si", 0.5009, 0.8347, 0.5352], ["Si", 0.4996, 0.3334, 0.5356], ["Si", 0.6674, 0.6674, 0.5355], ["Si", 0.8336, 0.0006, 0.5359], ["Si", 0.6671, 0.1667, 0.5355], ["Si", 0.8341, 0.5007, 0.5355], ["Si", 0.9998, 0.8336, 0.536], ["Si", 0.0004, 0.3328, 0.5357], ["C", 0.1667, 0.5, 0.522], ["C", 0.3333, 0.8333, 0.522], ["C", 0.1667, 1.0, 0.522], ["C", 0.3333, 0.3333, 0.522], ["C", 0.5, 0.6667, 0.522], ["C", 0.5, 0.1667, 0.522], ["C", 0.6667, 0.5, 0.522], ["C", 0.8333, 0.8333, 0.522], ["C", 0.6667, 1.0, 0.522], ["C", 0.8333, 0.3333, 0.522], ["C", 0.0, 0.6667, 0.522], ["C", 0.0, 0.1667, 0.522], ["Si", 0.1667, 0.5, 0.4813], ["Si", 0.3333, 0.8333, 0.4813], ["Si", 0.1667, 1.0, 0.4813], ["Si", 0.3333, 0.3333, 0.4813], ["Si", 0.5, 0.6667, 0.4813], ["Si", 0.5, 0.1667, 0.4813], ["Si", 0.6667, 0.5, 0.4813], ["Si", 0.8333, 0.8333, 0.4813], ["Si", 0.6667, 1.0, 0.4813], ["Si", 0.8333, 0.3333, 0.4813], ["Si", 0.0, 0.6667, 0.4813], ["Si", 0.0, 0.1667, 0.4813], ["C", 0.1667, 0.6667, 0.4677], ["C", 0.3333, 0.0, 0.4677], ["C", 0.1667, 0.1667, 0.4677], ["C", 0.3333, 0.5, 0.4677], ["C", 0.5, 0.8333, 0.4677], ["C", 0.5, 0.3333, 0.4677], ["C", 0.6667, 0.6667, 0.4677], ["C", 0.8333, 0.0, 0.4677], ["C", 0.6667, 0.1667, 0.4677], ["C", 0.8333, 0.5, 0.4677], ["C", 0.0, 0.8333, 0.4677], ["C", 0.0, 0.3333, 0.4677], ["Si", 0.1667, 0.6667, 0.4271], ["Si", 0.3333, 0.0, 0.4271], ["Si", 0.1667, 0.1667, 0.4271], ["Si", 0.3333, 0.5, 0.4271], ["Si", 0.5, 0.8333, 0.4271], ["Si", 0.5, 0.3333, 0.4271], ["Si", 0.6667, 0.6667, 0.4271], ["Si", 0.8333, 0.0, 0.4271], ["Si", 0.6667, 0.1667, 0.4271], ["Si", 0.8333, 0.5, 0.4271], ["Si", 0.0, 0.8333, 0.4271], ["Si", 0.0, 0.3333, 0.4271], ["C", 1.0, 0.5, 0.4137], ["C", 0.1667, 0.8333, 0.4137], ["C", 0.0, 0.0, 0.4137], ["C", 0.1667, 0.3333, 0.4137], ["C", 0.3333, 0.6667, 0.4137], ["C", 0.3333, 0.1667, 0.4137], ["C", 0.5, 0.5, 0.4137], ["C", 0.6667, 0.8333, 0.4137], ["C", 0.5, 1.0, 0.4137], ["C", 0.6667, 0.3333, 0.4137], ["C", 0.8333, 0.6667, 0.4137], ["C", 0.8333, 0.1667, 0.4137], ["Si", 1.0, 0.5, 0.3729], ["Si", 0.1667, 0.8333, 0.3729], ["Si", 0.0, 0.0, 0.3729], ["Si", 0.1667, 0.3333, 0.3729], ["Si", 0.3333, 0.6667, 0.3729], ["Si", 0.3333, 0.1667, 0.3729], ["Si", 0.5, 0.5, 0.3729], ["Si", 0.6667, 0.8333, 0.3729], ["Si", 0.5, 1.0, 0.3729], ["Si", 0.6667, 0.3333, 0.3729], ["Si", 0.8333, 0.6667, 0.3729], ["Si", 0.8333, 0.1667, 0.3729], ["C", 0.1667, 0.6667, 0.3594], ["C", 0.3333, 0.0, 0.3594], ["C", 0.1667, 0.1667, 0.3594], ["C", 0.3333, 0.5, 0.3594], ["C", 0.5, 0.8333, 0.3594], ["C", 0.5, 0.3333, 0.3594], ["C", 0.6667, 0.6667, 0.3594], ["C", 0.8333, 0.0, 0.3594], ["C", 0.6667, 0.1667, 0.3594], ["C", 0.8333, 0.5, 0.3594], ["C", 0.0, 0.8333, 0.3594], ["C", 0.0, 0.3333, 0.3594], ["H", 0.1667, 0.6667, 0.3363], ["H", 0.3333, 0.0, 0.3363], ["H", 0.1667, 0.1667, 0.3363], ["H", 0.3333, 0.5, 0.3363], ["H", 0.5, 0.8333, 0.3363], ["H", 0.5, 0.3333, 0.3363], ["H", 0.6667, 0.6667, 0.3363], ["H", 0.8333, 0.0, 0.3363], ["H", 0.6667, 0.1667, 0.3363], ["H", 0.8333, 0.5, 0.3363], ["H", 0.0, 0.8333, 0.3363], ["H", 0.0, 0.3333, 0.3363], ["Si", 0.9977, 0.5026, 0.9996], ["Si", 0.166, 0.8354, 0.0002], ["Si", 0.9977, 0.0005, 0.9989], ["Si", 0.1648, 0.3353, 0.9996], ["Si", 0.331, 0.667, 0.9997], ["Si", 0.3343, 0.1702, 0.0003], ["Si", 0.5005, 0.5044, 0.0], ["Si", 0.6648, 0.8365, 0.0003], ["Si", 0.5014, 0.0009, 0.9998], ["Si", 0.6652, 0.337, 0.9989], ["Si", 0.8327, 0.6706, 0.0002], ["Si", 0.834, 0.1703, 0.9999], ["C", 0.165, 0.6676, 0.014], ["C", 0.3351, 0.0032, 0.0129], ["C", 0.1651, 0.1677, 0.0126], ["C", 0.3314, 0.5003, 0.0133], ["C", 0.4983, 0.8343, 0.0134], ["C", 0.5001, 0.3363, 0.0136], ["C", 0.6664, 0.6706, 0.0137], ["C", 0.833, 0.0029, 0.0135], ["C", 0.6667, 0.1699, 0.0129], ["C", 0.831, 0.5019, 0.0129], ["C", 0.9995, 0.8365, 0.0134], ["C", 0.9995, 0.3359, 0.013], ["Si", 0.1662, 0.6666, 0.0541], ["Si", 0.3339, 0.0005, 0.0539], ["Si", 0.1662, 0.1667, 0.0537], ["Si", 0.3327, 0.4998, 0.0539], ["Si", 0.4996, 0.8335, 0.0541], ["Si", 0.5003, 0.3339, 0.054], ["Si", 0.6666, 0.6674, 0.0541], ["Si", 0.8334, 0.0004, 0.054], ["Si", 0.6666, 0.1673, 0.0538], ["Si", 0.8328, 0.5003, 0.0538], ["Si", 0.9998, 0.8339, 0.054], ["Si", 0.0002, 0.3339, 0.0539], ["C", 0.1667, 0.5, 0.0676], ["C", 0.3333, 0.8333, 0.0676], ["C", 0.1667, 1.0, 0.0676], ["C", 0.3333, 0.3333, 0.0676], ["C", 0.5, 0.6667, 0.0676], ["C", 0.5, 0.1667, 0.0676], ["C", 0.6667, 0.5, 0.0676], ["C", 0.8333, 0.8333, 0.0676], ["C", 0.6667, 1.0, 0.0676], ["C", 0.8333, 0.3333, 0.0676], ["C", 0.0, 0.6667, 0.0676], ["C", 0.0, 0.1667, 0.0676], ["Si", 0.1667, 0.5, 0.1083], ["Si", 0.3333, 0.8333, 0.1083], ["Si", 0.1667, 1.0, 0.1083], ["Si", 0.3333, 0.3333, 0.1083], ["Si", 0.5, 0.6667, 0.1083], ["Si", 0.5, 0.1667, 0.1083], ["Si", 0.6667, 0.5, 0.1083], ["Si", 0.8333, 0.8333, 0.1083], ["Si", 0.6667, 1.0, 0.1083], ["Si", 0.8333, 0.3333, 0.1083], ["Si", 0.0, 0.6667, 0.1083], ["Si", 0.0, 0.1667, 0.1083], ["C", 0.1667, 0.6667, 0.1219], ["C", 0.3333, 0.0, 0.1219], ["C", 0.1667, 0.1667, 0.1219], ["C", 0.3333, 0.5, 0.1219], ["C", 0.5, 0.8333, 0.1219], ["C", 0.5, 0.3333, 0.1219], ["C", 0.6667, 0.6667, 0.1219], ["C", 0.8333, 0.0, 0.1219], ["C", 0.6667, 0.1667, 0.1219], ["C", 0.8333, 0.5, 0.1219], ["C", 0.0, 0.8333, 0.1219], ["C", 0.0, 0.3333, 0.1219], ["Si", 0.1667, 0.6667, 0.1625], ["Si", 0.3333, 0.0, 0.1625], ["Si", 0.1667, 0.1667, 0.1625], ["Si", 0.3333, 0.5, 0.1625], ["Si", 0.5, 0.8333, 0.1625], ["Si", 0.5, 0.3333, 0.1625], ["Si", 0.6667, 0.6667, 0.1625], ["Si", 0.8333, 0.0, 0.1625], ["Si", 0.6667, 0.1667, 0.1625], ["Si", 0.8333, 0.5, 0.1625], ["Si", 0.0, 0.8333, 0.1625], ["Si", 0.0, 0.3333, 0.1625], ["C", 1.0, 0.5, 0.1759], ["C", 0.1667, 0.8333, 0.1759], ["C", 0.0, 0.0, 0.1759], ["C", 0.1667, 0.3333, 0.1759], ["C", 0.3333, 0.6667, 0.1759], ["C", 0.3333, 0.1667, 0.1759], ["C", 0.5, 0.5, 0.1759], ["C", 0.6667, 0.8333, 0.1759], ["C", 0.5, 1.0, 0.1759], ["C", 0.6667, 0.3333, 0.1759], ["C", 0.8333, 0.6667, 0.1759], ["C", 0.8333, 0.1667, 0.1759], ["Si", 1.0, 0.5, 0.2167], ["Si", 0.1667, 0.8333, 0.2167], ["Si", 0.0, 0.0, 0.2167], ["Si", 0.1667, 0.3333, 0.2167], ["Si", 0.3333, 0.6667, 0.2167], ["Si", 0.3333, 0.1667, 0.2167], ["Si", 0.5, 0.5, 0.2167], ["Si", 0.6667, 0.8333, 0.2167], ["Si", 0.5, 1.0, 0.2167], ["Si", 0.6667, 0.3333, 0.2167], ["Si", 0.8333, 0.6667, 0.2167], ["Si", 0.8333, 0.1667, 0.2167], ["C", 0.1667, 0.6667, 0.2303], ["C", 0.3333, 0.0, 0.2303], ["C", 0.1667, 0.1667, 0.2303], ["C", 0.3333, 0.5, 0.2303], ["C", 0.5, 0.8333, 0.2303], ["C", 0.5, 0.3333, 0.2303], ["C", 0.6667, 0.6667, 0.2303], ["C", 0.8333, 0.0, 0.2303], ["C", 0.6667, 0.1667, 0.2303], ["C", 0.8333, 0.5, 0.2303], ["C", 0.0, 0.8333, 0.2303], ["C", 0.0, 0.3333, 0.2303], ["H", 0.1667, 0.6667, 0.2533], ["H", 0.3333, 0.0, 0.2533], ["H", 0.1667, 0.1667, 0.2533], ["H", 0.3333, 0.5, 0.2533], ["H", 0.5, 0.8333, 0.2533], ["H", 0.5, 0.3333, 0.2533], ["H", 0.6667, 0.6667, 0.2533], ["H", 0.8333, 0.0, 0.2533], ["H", 0.6667, 0.1667, 0.2533], ["H", 0.8333, 0.5, 0.2533], ["H", 0.0, 0.8333, 0.2533], ["H", 0.0, 0.3333, 0.2533], ["In", 0.4186, 0.4432, 0.8121], ["O", 0.5109, 0.6287, 0.7848], ["O", 0.6252, 0.4592, 0.8032], ["O", 0.1369, 0.6049, 0.8576], ["Ga", 0.7904, 0.1407, 0.7681], ["O", 0.153, 0.1911, 0.6754], ["Ga", 0.5132, 0.6808, 0.6505], ["O", 0.911, 0.5526, 0.7306], ["O", 0.2904, 0.9098, 0.8619], ["O", 0.5036, 0.5107, 0.9653], ["Ga", 0.6541, 0.1655, 0.8192], ["In", 0.7472, 0.4172, 0.7635], ["In", 0.1967, 0.0376, 0.7068], ["O", 0.8236, 0.661, 0.626], ["In", 0.3353, 0.9864, 0.7762], ["O", 0.1674, 0.831, 0.9655], ["O", 0.3478, 0.6729, 0.6227], ["O", 0.8341, 0.4331, 0.8992], ["In", 0.4835, 0.1564, 0.9373], ["Ga", 0.4008, 0.3143, 0.7484], ["O", 0.023, 0.8359, 0.8771], ["O", 0.0379, 0.2494, 0.8345], ["O", 0.168, 0.3183, 0.6262], ["O", 0.332, 0.0054, 0.678], ["O", 0.0647, 0.3454, 0.8956], ["Ga", 0.0953, 0.1434, 0.7727], ["In", 0.984, 0.7202, 0.6628], ["O", 0.9263, 0.6812, 0.8254], ["Ga", 0.1632, 0.2819, 0.867], ["O", 0.7543, 0.065, 0.807], ["Ga", 0.3207, 0.3393, 0.6537], ["O", 0.9854, 0.9956, 0.9633], ["Ga", 0.9871, 0.1386, 0.6482], ["O", 0.6521, 0.6465, 0.6752], ["O", 0.4598, 0.7703, 0.833], ["Ga", 0.1674, 0.0164, 0.8923], ["O", 0.674, 0.2159, 0.7805], ["O", 0.9936, 0.9983, 0.6261], ["O", 0.1213, 0.8677, 0.7576], ["O", 0.4326, 0.855, 0.7719], ["O", 0.1592, 0.6706, 0.9119], ["Ga", 0.8189, 0.8448, 0.9436], ["O", 0.8359, 0.1735, 0.9643], ["O", 0.1797, 0.7046, 0.6764], ["O", 0.0838, 0.1128, 0.7336], ["O", 0.8072, 0.2663, 0.7333], ["O", 0.5227, 0.9919, 0.7159], ["Ga", 0.8188, 0.3367, 0.6472], ["O", 0.8447, 0.7239, 0.766], ["Ga", 0.9917, 0.4387, 0.7376], ["Ga", 0.1634, 0.6701, 0.951], ["Ga", 0.7159, 0.1196, 0.7063], ["N", 0.4969, 0.3491, 0.6701], ["O", 0.6676, 0.8494, 0.9648], ["Ga", 0.1864, 0.6494, 0.6405], ["O", 0.3481, 0.5252, 0.668], ["O", 0.0128, 0.4956, 0.625], ["Ga", 0.9726, 0.7413, 0.7343], ["N", 0.0903, 0.4046, 0.7101], ["Ga", 0.7574, 0.5075, 0.8323], ["O", 0.7764, 0.7159, 0.9135], ["O", 0.5132, 0.2545, 0.8678], ["Ga", 0.0298, 0.4998, 0.8908], ["O", 0.6164, 0.729, 0.728], ["Ga", 0.654, 0.0105, 0.6457], ["Ga", 0.2847, 0.5292, 0.7057], ["Ga", 0.4014, 0.7102, 0.796], ["O", 0.1788, 0.8764, 0.8112], ["O", 0.66, 0.3386, 0.9632], ["Ga", 0.8201, 0.7731, 0.8749], ["N", 0.5987, 0.4566, 0.7416], ["Ga", 0.6889, 0.2509, 0.8787], ["O", 0.3211, 0.6643, 0.9649], ["Ga", 0.6804, 0.0271, 0.9418], ["Ga", 0.329, 0.6228, 0.8568], ["Ga", 0.6657, 0.5006, 0.6484], ["Ga", 0.6066, 0.8973, 0.8596], ["Ga", 0.8918, 0.0431, 0.8273], ["O", 0.3608, 0.4131, 0.7192], ["N", 0.7866, 0.9075, 0.8564], ["O", 0.6581, 0.8396, 0.6251], ["O", 0.6707, 0.3416, 0.6235], ["In", 0.3408, 0.352, 0.9409], ["O", 0.737, 0.9928, 0.7424], ["O", 0.6892, 0.5708, 0.8633], ["O", 0.5285, 0.8493, 0.6691], ["O", 0.9741, 0.4702, 0.7792], ["In", 0.7426, 0.5164, 0.9325], ["O", 0.9983, 0.2445, 0.7746], ["Ga", 0.4717, 0.1641, 0.6569], ["O", 0.4538, 0.1144, 0.8125], ["O", 0.6202, 0.0769, 0.8566], ["In", 0.9991, 0.1893, 0.9324], ["O", 0.3558, 0.1267, 0.741], ["O", 0.6365, 0.1348, 0.9139], ["O", 0.3457, 0.1802, 0.6267], ["O", 0.2508, 0.5279, 0.8091], ["O", 0.1462, 0.7965, 0.6254], ["O", 0.5165, 0.0061, 0.9639], ["O", 0.2907, 0.2779, 0.7822], ["O", 0.8281, 0.4939, 0.6671], ["Ga", 0.0395, 0.2139, 0.7064], ["In", 0.7908, 0.8621, 0.7005], ["Ga", 0.0561, 0.3881, 0.8032], ["O", 0.998, 0.5099, 0.9644], ["Ga", 0.3194, 0.8429, 0.8965], ["N", 0.357, 0.4504, 0.8588], ["O", 0.504, 0.0186, 0.625], ["O", 0.6592, 0.1751, 0.6695], ["O", 0.2142, 0.1296, 0.8583], ["O", 0.995, 0.9967, 0.7993], ["Ga", 0.5476, 0.4792, 0.7024], ["Ga", 0.3748, 0.8571, 0.69], ["Ga", 0.5091, 0.4249, 0.8766], ["O", 0.5191, 0.385, 0.9157], ["O", 0.3553, 0.7159, 0.7185], ["O", 0.7747, 0.3452, 0.841], ["O", 0.8285, 0.681, 0.965], ["O", 0.5101, 0.5191, 0.6245], ["N", 0.8587, 0.0778, 0.6854], ["N", 0.8378, 0.1746, 0.6286], ["Ga", 0.5337, 0.8497, 0.7381], ["O", 0.3046, 0.9937, 0.9141], ["O", 0.1745, 0.185, 0.9101], ["Ga", 0.1081, 0.7716, 0.8456], ["O", 0.8126, 0.9974, 0.9204], ["Ga", 0.0007, 0.8217, 0.7931], ["N", 0.9833, 0.8403, 0.6992], ["Ga", 0.6469, 0.6382, 0.7594], ["Ga", 0.3658, 0.0962, 0.8464], ["O", 0.3389, 0.1783, 0.9647], ["O", 0.1603, 0.3305, 0.9634], ["O", 0.4457, 0.7774, 0.8868]]}, "structure_after_r2scan": {"lattice_angstrom": [[9.228, 5.328, 0.0], [-9.228, 5.328, 0.0], [0.0, 0.0, 46.478]], "sites_fractional": [["Si", 0.0022, 0.4971, 0.589], ["Si", 0.1625, 0.8274, 0.5905], ["Si", 0.9994, 0.998, 0.5909], ["Si", 0.1685, 0.3297, 0.5904], ["Si", 0.3383, 0.6671, 0.5874], ["Si", 0.3338, 0.1658, 0.5915], ["Si", 0.5021, 0.502, 0.5889], ["Si", 0.6673, 0.8337, 0.5894], ["Si", 0.4982, 0.0014, 0.5898], ["Si", 0.6669, 0.333, 0.5881], ["Si", 0.8328, 0.6655, 0.5905], ["Si", 0.8352, 0.1672, 0.5905], ["C", 0.1683, 0.6649, 0.5759], ["C", 0.3301, 0.9975, 0.5774], ["C", 0.1676, 0.1641, 0.5768], ["C", 0.3338, 0.4977, 0.5759], ["C", 0.5021, 0.836, 0.5757], ["C", 0.4997, 0.333, 0.5764], ["C", 0.6684, 0.6677, 0.5761], ["C", 0.8341, 0.0003, 0.5767], ["C", 0.6676, 0.1662, 0.5762], ["C", 0.8358, 0.5002, 0.5762], ["C", 0.9991, 0.8316, 0.5771], ["C", 0.0019, 0.3312, 0.5765], ["Si", 0.1667, 0.6663, 0.5353], ["Si", 0.3323, 0.9995, 0.5361], ["Si", 0.1669, 0.1659, 0.536], ["Si", 0.333, 0.4989, 0.5353], ["Si", 0.5006, 0.8343, 0.5353], ["Si", 0.4994, 0.333, 0.5356], ["Si", 0.6673, 0.6671, 0.5355], ["Si", 0.8335, 0.0003, 0.5359], ["Si", 0.6671, 0.1663, 0.5355], ["Si", 0.834, 0.5003, 0.5355], ["Si", 0.9998, 0.8332, 0.536], ["Si", 0.0002, 0.3325, 0.5356], ["C", 0.1667, 0.5, 0.522], ["C", 0.3333, 0.8333, 0.522], ["C", 0.1667, 1.0, 0.522], ["C", 0.3333, 0.3333, 0.522], ["C", 0.5, 0.6667, 0.522], ["C", 0.5, 0.1667, 0.522], ["C", 0.6667, 0.5, 0.522], ["C", 0.8333, 0.8333, 0.522], ["C", 0.6667, 1.0, 0.522], ["C", 0.8333, 0.3333, 0.522], ["C", 0.0, 0.6667, 0.522], ["C", 0.0, 0.1667, 0.522], ["Si", 0.1667, 0.5, 0.4813], ["Si", 0.3333, 0.8333, 0.4813], ["Si", 0.1667, 1.0, 0.4813], ["Si", 0.3333, 0.3333, 0.4813], ["Si", 0.5, 0.6667, 0.4813], ["Si", 0.5, 0.1667, 0.4813], ["Si", 0.6667, 0.5, 0.4813], ["Si", 0.8333, 0.8333, 0.4813], ["Si", 0.6667, 1.0, 0.4813], ["Si", 0.8333, 0.3333, 0.4813], ["Si", 0.0, 0.6667, 0.4813], ["Si", 0.0, 0.1667, 0.4813], ["C", 0.1667, 0.6667, 0.4677], ["C", 0.3333, 0.0, 0.4677], ["C", 0.1667, 0.1667, 0.4677], ["C", 0.3333, 0.5, 0.4677], ["C", 0.5, 0.8333, 0.4677], ["C", 0.5, 0.3333, 0.4677], ["C", 0.6667, 0.6667, 0.4677], ["C", 0.8333, 0.0, 0.4677], ["C", 0.6667, 0.1667, 0.4677], ["C", 0.8333, 0.5, 0.4677], ["C", 0.0, 0.8333, 0.4677], ["C", 0.0, 0.3333, 0.4677], ["Si", 0.1667, 0.6667, 0.4271], ["Si", 0.3333, 0.0, 0.4271], ["Si", 0.1667, 0.1667, 0.4271], ["Si", 0.3333, 0.5, 0.4271], ["Si", 0.5, 0.8333, 0.4271], ["Si", 0.5, 0.3333, 0.4271], ["Si", 0.6667, 0.6667, 0.4271], ["Si", 0.8333, 0.0, 0.4271], ["Si", 0.6667, 0.1667, 0.4271], ["Si", 0.8333, 0.5, 0.4271], ["Si", 0.0, 0.8333, 0.4271], ["Si", 0.0, 0.3333, 0.4271], ["C", 1.0, 0.5, 0.4137], ["C", 0.1667, 0.8333, 0.4137], ["C", 0.0, 0.0, 0.4137], ["C", 0.1667, 0.3333, 0.4137], ["C", 0.3333, 0.6667, 0.4137], ["C", 0.3333, 0.1667, 0.4137], ["C", 0.5, 0.5, 0.4137], ["C", 0.6667, 0.8333, 0.4137], ["C", 0.5, 1.0, 0.4137], ["C", 0.6667, 0.3333, 0.4137], ["C", 0.8333, 0.6667, 0.4137], ["C", 0.8333, 0.1667, 0.4137], ["Si", 1.0, 0.5, 0.3729], ["Si", 0.1667, 0.8333, 0.3729], ["Si", 0.0, 0.0, 0.3729], ["Si", 0.1667, 0.3333, 0.3729], ["Si", 0.3333, 0.6667, 0.3729], ["Si", 0.3333, 0.1667, 0.3729], ["Si", 0.5, 0.5, 0.3729], ["Si", 0.6667, 0.8333, 0.3729], ["Si", 0.5, 1.0, 0.3729], ["Si", 0.6667, 0.3333, 0.3729], ["Si", 0.8333, 0.6667, 0.3729], ["Si", 0.8333, 0.1667, 0.3729], ["C", 0.1667, 0.6667, 0.3594], ["C", 0.3333, 0.0, 0.3594], ["C", 0.1667, 0.1667, 0.3594], ["C", 0.3333, 0.5, 0.3594], ["C", 0.5, 0.8333, 0.3594], ["C", 0.5, 0.3333, 0.3594], ["C", 0.6667, 0.6667, 0.3594], ["C", 0.8333, 0.0, 0.3594], ["C", 0.6667, 0.1667, 0.3594], ["C", 0.8333, 0.5, 0.3594], ["C", 0.0, 0.8333, 0.3594], ["C", 0.0, 0.3333, 0.3594], ["H", 0.1667, 0.6667, 0.3363], ["H", 0.3333, 0.0, 0.3363], ["H", 0.1667, 0.1667, 0.3363], ["H", 0.3333, 0.5, 0.3363], ["H", 0.5, 0.8333, 0.3363], ["H", 0.5, 0.3333, 0.3363], ["H", 0.6667, 0.6667, 0.3363], ["H", 0.8333, 0.0, 0.3363], ["H", 0.6667, 0.1667, 0.3363], ["H", 0.8333, 0.5, 0.3363], ["H", 0.0, 0.8333, 0.3363], ["H", 0.0, 0.3333, 0.3363], ["Si", 0.9962, 0.5007, 0.9996], ["Si", 0.1654, 0.8337, 1.0], ["Si", 0.9967, 0.9978, 0.999], ["Si", 0.1648, 0.3334, 0.9995], ["Si", 0.3306, 0.665, 0.9997], ["Si", 0.3335, 0.1676, 0.0002], ["Si", 0.501, 0.5032, 0.0002], ["Si", 0.6642, 0.834, 0.0006], ["Si", 0.5008, 0.9984, 1.0], ["Si", 0.6643, 0.334, 0.9992], ["Si", 0.8322, 0.6685, 0.0006], ["Si", 0.8334, 0.1678, 1.0], ["C", 0.1643, 0.666, 0.0138], ["C", 0.3343, 0.001, 0.0128], ["C", 0.1645, 0.1657, 0.0124], ["C", 0.3314, 0.4988, 0.0132], ["C", 0.4977, 0.832, 0.0135], ["C", 0.4993, 0.3343, 0.0135], ["C", 0.6664, 0.669, 0.0139], ["C", 0.8325, 0.0009, 0.0135], ["C", 0.6663, 0.1676, 0.0129], ["C", 0.8302, 0.4998, 0.013], ["C", 0.9995, 0.8346, 0.0134], ["C", 0.9993, 0.3345, 0.0127], ["Si", 0.1661, 0.6663, 0.054], ["Si", 0.3338, 0.0002, 0.0539], ["Si", 0.1661, 0.1663, 0.0537], ["Si", 0.3326, 0.4995, 0.0539], ["Si", 0.4994, 0.8329, 0.0541], ["Si", 0.5, 0.3335, 0.054], ["Si", 0.6665, 0.6671, 0.0543], ["Si", 0.8333, 0.0, 0.054], ["Si", 0.6665, 0.1669, 0.0539], ["Si", 0.8326, 0.4999, 0.0539], ["Si", 0.9998, 0.8336, 0.054], ["Si", 0.0002, 0.3337, 0.0539], ["C", 0.1667, 0.5, 0.0676], ["C", 0.3333, 0.8333, 0.0676], ["C", 0.1667, 1.0, 0.0676], ["C", 0.3333, 0.3333, 0.0676], ["C", 0.5, 0.6667, 0.0676], ["C", 0.5, 0.1667, 0.0676], ["C", 0.6667, 0.5, 0.0676], ["C", 0.8333, 0.8333, 0.0676], ["C", 0.6667, 1.0, 0.0676], ["C", 0.8333, 0.3333, 0.0676], ["C", 0.0, 0.6667, 0.0676], ["C", 0.0, 0.1667, 0.0676], ["Si", 0.1667, 0.5, 0.1083], ["Si", 0.3333, 0.8333, 0.1083], ["Si", 0.1667, 1.0, 0.1083], ["Si", 0.3333, 0.3333, 0.1083], ["Si", 0.5, 0.6667, 0.1083], ["Si", 0.5, 0.1667, 0.1083], ["Si", 0.6667, 0.5, 0.1083], ["Si", 0.8333, 0.8333, 0.1083], ["Si", 0.6667, 1.0, 0.1083], ["Si", 0.8333, 0.3333, 0.1083], ["Si", 0.0, 0.6667, 0.1083], ["Si", 0.0, 0.1667, 0.1083], ["C", 0.1667, 0.6667, 0.1219], ["C", 0.3333, 0.0, 0.1219], ["C", 0.1667, 0.1667, 0.1219], ["C", 0.3333, 0.5, 0.1219], ["C", 0.5, 0.8333, 0.1219], ["C", 0.5, 0.3333, 0.1219], ["C", 0.6667, 0.6667, 0.1219], ["C", 0.8333, 0.0, 0.1219], ["C", 0.6667, 0.1667, 0.1219], ["C", 0.8333, 0.5, 0.1219], ["C", 0.0, 0.8333, 0.1219], ["C", 0.0, 0.3333, 0.1219], ["Si", 0.1667, 0.6667, 0.1625], ["Si", 0.3333, 0.0, 0.1625], ["Si", 0.1667, 0.1667, 0.1625], ["Si", 0.3333, 0.5, 0.1625], ["Si", 0.5, 0.8333, 0.1625], ["Si", 0.5, 0.3333, 0.1625], ["Si", 0.6667, 0.6667, 0.1625], ["Si", 0.8333, 0.0, 0.1625], ["Si", 0.6667, 0.1667, 0.1625], ["Si", 0.8333, 0.5, 0.1625], ["Si", 0.0, 0.8333, 0.1625], ["Si", 0.0, 0.3333, 0.1625], ["C", 1.0, 0.5, 0.1759], ["C", 0.1667, 0.8333, 0.1759], ["C", 0.0, 0.0, 0.1759], ["C", 0.1667, 0.3333, 0.1759], ["C", 0.3333, 0.6667, 0.1759], ["C", 0.3333, 0.1667, 0.1759], ["C", 0.5, 0.5, 0.1759], ["C", 0.6667, 0.8333, 0.1759], ["C", 0.5, 1.0, 0.1759], ["C", 0.6667, 0.3333, 0.1759], ["C", 0.8333, 0.6667, 0.1759], ["C", 0.8333, 0.1667, 0.1759], ["Si", 1.0, 0.5, 0.2167], ["Si", 0.1667, 0.8333, 0.2167], ["Si", 0.0, 0.0, 0.2167], ["Si", 0.1667, 0.3333, 0.2167], ["Si", 0.3333, 0.6667, 0.2167], ["Si", 0.3333, 0.1667, 0.2167], ["Si", 0.5, 0.5, 0.2167], ["Si", 0.6667, 0.8333, 0.2167], ["Si", 0.5, 1.0, 0.2167], ["Si", 0.6667, 0.3333, 0.2167], ["Si", 0.8333, 0.6667, 0.2167], ["Si", 0.8333, 0.1667, 0.2167], ["C", 0.1667, 0.6667, 0.2303], ["C", 0.3333, 0.0, 0.2303], ["C", 0.1667, 0.1667, 0.2303], ["C", 0.3333, 0.5, 0.2303], ["C", 0.5, 0.8333, 0.2303], ["C", 0.5, 0.3333, 0.2303], ["C", 0.6667, 0.6667, 0.2303], ["C", 0.8333, 0.0, 0.2303], ["C", 0.6667, 0.1667, 0.2303], ["C", 0.8333, 0.5, 0.2303], ["C", 0.0, 0.8333, 0.2303], ["C", 0.0, 0.3333, 0.2303], ["H", 0.1667, 0.6667, 0.2533], ["H", 0.3333, 0.0, 0.2533], ["H", 0.1667, 0.1667, 0.2533], ["H", 0.3333, 0.5, 0.2533], ["H", 0.5, 0.8333, 0.2533], ["H", 0.5, 0.3333, 0.2533], ["H", 0.6667, 0.6667, 0.2533], ["H", 0.8333, 0.0, 0.2533], ["H", 0.6667, 0.1667, 0.2533], ["H", 0.8333, 0.5, 0.2533], ["H", 0.0, 0.8333, 0.2533], ["H", 0.0, 0.3333, 0.2533], ["In", 0.4175, 0.4228, 0.813], ["O", 0.5151, 0.6102, 0.7863], ["O", 0.6219, 0.4328, 0.804], ["O", 0.1363, 0.5858, 0.8578], ["Ga", 0.7871, 0.1128, 0.769], ["O", 0.1483, 0.1879, 0.6741], ["Ga", 0.5122, 0.6731, 0.6503], ["O", 0.9053, 0.5257, 0.7329], ["O", 0.2901, 0.8878, 0.8607], ["O", 0.5069, 0.5109, 0.9654], ["Ga", 0.6526, 0.1449, 0.82], ["In", 0.7348, 0.3847, 0.7635], ["In", 0.1935, 0.0016, 0.7123], ["O", 0.8216, 0.6556, 0.6259], ["In", 0.3385, 0.9668, 0.777], ["O", 0.1666, 0.8285, 0.9651], ["O", 0.3467, 0.6685, 0.623], ["O", 0.8352, 0.4216, 0.8996], ["In", 0.4816, 0.1477, 0.9376], ["Ga", 0.3983, 0.2995, 0.7484], ["O", 0.0234, 0.8195, 0.8768], ["O", 0.0394, 0.2293, 0.8361], ["O", 0.1682, 0.3178, 0.6258], ["O", 0.3352, 0.9973, 0.6807], ["O", 0.0681, 0.3354, 0.8966], ["Ga", 0.0967, 0.1256, 0.7734], ["In", 0.9809, 0.7135, 0.6617], ["O", 0.9229, 0.6634, 0.826], ["Ga", 0.1648, 0.2635, 0.8689], ["O", 0.7577, 0.0488, 0.8088], ["Ga", 0.3177, 0.3317, 0.6534], ["O", 0.9834, 0.9904, 0.9633], ["Ga", 0.9868, 0.1343, 0.6479], ["O", 0.6516, 0.6391, 0.6748], ["O", 0.46, 0.7483, 0.8335], ["Ga", 0.1642, 0.9997, 0.8925], ["O", 0.6652, 0.1847, 0.7808], ["O", 0.9921, 0.9939, 0.6259], ["O", 0.127, 0.8537, 0.7539], ["O", 0.4312, 0.832, 0.7724], ["O", 0.1589, 0.6602, 0.912], ["Ga", 0.8156, 0.8345, 0.9438], ["O", 0.835, 0.1676, 0.9642], ["O", 0.1796, 0.6983, 0.6766], ["O", 0.0916, 0.1023, 0.734], ["O", 0.8054, 0.24, 0.7348], ["O", 0.5319, 0.977, 0.7169], ["Ga", 0.8155, 0.3304, 0.647], ["O", 0.8459, 0.7079, 0.766], ["Ga", 0.9894, 0.4147, 0.7404], ["Ga", 0.1621, 0.6668, 0.9513], ["Ga", 0.7161, 0.1127, 0.7046], ["N", 0.4943, 0.342, 0.6703], ["O", 0.6663, 0.8436, 0.9648], ["Ga", 0.1856, 0.6458, 0.6403], ["O", 0.3483, 0.5176, 0.6687], ["O", 0.011, 0.493, 0.625], ["Ga", 0.9658, 0.7141, 0.7339], ["N", 0.088, 0.3894, 0.7116], ["Ga", 0.7568, 0.4875, 0.8327], ["O", 0.7762, 0.7032, 0.9138], ["O", 0.5153, 0.2402, 0.869], ["Ga", 0.0307, 0.4865, 0.8917], ["O", 0.6109, 0.7021, 0.7275], ["Ga", 0.6511, 0.0024, 0.6449], ["Ga", 0.2807, 0.5163, 0.706], ["Ga", 0.4013, 0.6883, 0.7966], ["O", 0.1738, 0.8396, 0.8086], ["O", 0.6591, 0.332, 0.9634], ["Ga", 0.8206, 0.7541, 0.8751], ["N", 0.597, 0.4391, 0.7418], ["Ga", 0.6905, 0.2351, 0.8795], ["O", 0.3194, 0.6606, 0.9648], ["Ga", 0.6798, 0.0182, 0.9426], ["Ga", 0.3283, 0.6038, 0.8577], ["Ga", 0.6629, 0.4928, 0.6484], ["Ga", 0.6056, 0.8785, 0.86], ["Ga", 0.8946, 0.0242, 0.8283], ["O", 0.3594, 0.4027, 0.7202], ["N", 0.7842, 0.8857, 0.8563], ["O", 0.6569, 0.8351, 0.6249], ["O", 0.6691, 0.3368, 0.6236], ["In", 0.3446, 0.3516, 0.9419], ["O", 0.7371, 0.9547, 0.7468], ["O", 0.6892, 0.5531, 0.8635], ["O", 0.527, 0.8416, 0.6687], ["O", 0.9666, 0.443, 0.7816], ["In", 0.7488, 0.5079, 0.9337], ["O", 0.996, 0.2219, 0.7759], ["Ga", 0.4649, 0.1555, 0.6576], ["O", 0.4506, 0.0919, 0.8138], ["O", 0.617, 0.0575, 0.8577], ["In", 0.9988, 0.1764, 0.9335], ["O", 0.3636, 0.1133, 0.7432], ["O", 0.6365, 0.1256, 0.9146], ["O", 0.3428, 0.1742, 0.6269], ["O", 0.2501, 0.5059, 0.8094], ["O", 0.1456, 0.7938, 0.6255], ["O", 0.5151, 0.0004, 0.9641], ["O", 0.2903, 0.2629, 0.7826], ["O", 0.8263, 0.4871, 0.6673], ["Ga", 0.0435, 0.2002, 0.7064], ["In", 0.7909, 0.8518, 0.702], ["Ga", 0.0545, 0.3652, 0.8048], ["O", 0.9937, 0.509, 0.9642], ["Ga", 0.3193, 0.8282, 0.8961], ["N", 0.3569, 0.4326, 0.8598], ["O", 0.5017, 0.0139, 0.6252], ["O", 0.6563, 0.1678, 0.6698], ["O", 0.2163, 0.1108, 0.8582], ["O", 0.9993, 0.9776, 0.8001], ["Ga", 0.545, 0.4733, 0.7027], ["Ga", 0.3773, 0.8459, 0.6905], ["Ga", 0.5102, 0.4101, 0.8775], ["O", 0.5176, 0.3744, 0.9165], ["O", 0.356, 0.7037, 0.7187], ["O", 0.7734, 0.325, 0.8416], ["O", 0.8282, 0.677, 0.9652], ["O", 0.5085, 0.5138, 0.6245], ["N", 0.8576, 0.0662, 0.6866], ["N", 0.8363, 0.1697, 0.6289], ["Ga", 0.5359, 0.8308, 0.7388], ["O", 0.3088, 0.9835, 0.9126], ["O", 0.168, 0.1673, 0.9091], ["Ga", 0.108, 0.7506, 0.8449], ["O", 0.8102, 0.987, 0.9204], ["Ga", 0.9972, 0.8004, 0.793], ["N", 0.9767, 0.8199, 0.6999], ["Ga", 0.6469, 0.6198, 0.7598], ["Ga", 0.3708, 0.0801, 0.8484], ["O", 0.3374, 0.1738, 0.9644], ["O", 0.161, 0.3266, 0.9631], ["O", 0.4445, 0.76, 0.8872]]}, "definitions": "The barrier for holes is the channel's valence edge less the insulator's, and that for electrons is the insulator's conduction edge less the channel's. By our own rule, the glass's valence edge passes over one filled level for every 20 anions, which in oxides usually puts it 0.2 to 0.7 eV under the highest, and with nitrogen can put it further. Its conduction edge passes over up to as many empty levels that are spread over fewer than ten atoms.", "run_times": ["r²SCAN and HSE06 on the channel's crystal (8 atoms): 8 s on 16 vCPUs (Intel Xeon).", "melt, quench and vibrations of the glass with PET-MAD, 6 runs (124 atoms): 2,770 to 3,298 s each on 4 vCPUs (AMD EPYC).", "r²SCAN relaxation of the glass in the DFT code, 6 runs (124 atoms): 160 to 546 s each on 16 vCPUs (AMD EPYC, Intel Xeon).", "levels of the glass in the DFT code, once with HSE06 and twice with dielectric-dependent PBE0, 6 runs (124 atoms): 528 to 2,396 s each on 16 vCPUs (AMD EPYC, Intel Xeon).", "melt and quench of the insulator on the channel with PET-MAD, 10 runs (301 atoms): 838 to 1,819 s each on 16 vCPUs (AMD EPYC, Intel Xeon).", "r²SCAN relaxation of the stack in the DFT code, 10 runs (397 atoms): 209 to 415 s each on 16 vCPUs (AMD EPYC, Intel Xeon)."]}